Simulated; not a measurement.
{"formula": "Ba2Au3In4Sn", "space_group": "P-4m2", "property": "Mössbauer parameters", "of": {"nucleus": "119Sn"}, "method": {"name": "r²SCAN", "program": "dft", "known_error": "In our tests its isomer shifts missed 27 measured ones by 0.12 mm/s on average, and its splittings were typically a quarter off, and too large for tin(II)."}, "notes": ["The parameters are for atoms at rest. Velocities are for the γ ray of 23.87 keV. The splitting has the sign of eQVzz, for the excited level's tabulated quadrupole moment Q of −132 mb (Stone, IAEA, INDC(NDS)-0833, 2021).", "The isomer shift is against CaSnO₃ or SnO₂, from the density at the nucleus by a straight line that is fitted to the measured shifts of 27 sites. How well it ranks similar crystals hasn't been tested.", "Spin–orbit coupling is left out, which can move the gradients at and beside Au, In and Sn. In our tests it moved some heavy elements' by next to nothing, and Bi's in Bi₂Se₃ by over half."], "values": {"sites": {"Sn": {"isomer_shift_mm_per_s": 2.28, "quadrupole_splitting_mm_per_s": 1.23, "Vzz_1e21_V_per_m2": -14.8, "asymmetry": 0, "Vzz_axis": "along c"}}}, "structure": {"cell": {"a": 4.818, "c": 11.665}, "sites": [["Ba", "2g", 0, 0.5, 0.2525], ["Au", "1a", 0, 0, 0], ["Au", "2g", 0, 0.5, 0.6257], ["In", "1c", 0.5, 0.5, 0.5], ["In", "1d", 0, 0, 0.5], ["In", "2g", 0, 0.5, 0.8602], ["Sn", "1b", 0.5, 0.5, 0]], "relaxed_in": "r²SCAN", "starting_structure": "a calculated one from the Alexandria database"}, "ground_state": {"method": "r²SCAN", "program": "dft", "energy_above_hull_meV_per_atom": 30, "magnetic_order": "none"}, "notes_on_the_results": {"notes": ["By Löwdin's projections, Sn's valence shell holds 1.35 s and 2.66 p electrons, of which the p orbital along the axis of Vzz holds 0.96 electrons, and the two across it 0.85 each on average. These counts move charge from anions to cations, so they compare only between sites with like neighbours, and to about 0.03 electron. In our tests an imbalance of under 0.2 electron followed the gradient poorly. In a few test crystals an s electron was worth about +3.6 mm/s of shift, and a p electron −0.4."]}, "run_times": {"this_property": ["r²SCAN single point with electric field gradients, 2 runs (10 atoms): 13 s (726 k-points) and 40 s (1,440 k-points) on 16 vCPUs.", "r²SCAN single point (10 atoms, 300 k-points): 34 s on 4 vCPUs (AMD EPYC).", "Together these used 16 vCPU-minutes."]}}